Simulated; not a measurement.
{"formula": "Ba2PtNpO6", "space_group": "C2/m", "property": "altermagnetism and spin splitting", "method": {"name": "r²SCAN+U (U = 1 eV on Np)", "program": "dft", "known_error": "Its classing of a given order agreed with a second analysis for all 137 antiferromagnets in our tests, so it is as sure as the calculated order and structure."}, "notes": ["These values belong to the calculated collinear order, which may well not be the real one, and another order would have others.", "The values leave out spin–orbit coupling.", "The remaining notes are on the crystal's structure and ground state.", "The moments on neptunium are the spins alone, without the orbital moment, which opposes the spin and is usually as large or larger. The real moments on neptunium, and their order, may be quite different, or they may vanish.", "r²SCAN+U can choose the wrong magnetic order, or give one to a crystal that really has none."], "caution": "The crystal's structure or ground state is in some doubt; see the notes after the results.", "structure": {"cell": {"a": 11.35, "b": 5.741, "c": 5.446, "beta": 113.21}, "sites": [["Ba", "4i", 0.2341, 0, 0.7164], ["Pt", "2a", 0, 0, 0], ["Np", "2d", 0, 0.5, 0.5], ["O", "4i", 0.3204, 0, 0.2446], ["O", "8j", 0.0595, 0.2406, 0.2923]], "relaxed_in": "r²SCAN+U (U = 1 eV on Np)", "starting_structure": "a calculated one from the Alexandria database"}, "values": {"is_altermagnet": false, "largest_spin_moment_within_a_sphere_μB": 1.03}, "ground_state": {"method": "r²SCAN+U", "program": "dft", "energy_above_hull_meV_per_atom": 38, "magnetic_order": "antiferromagnetic", "kind_of_order_is_decided_in_this_method": false}, "notes_on_the_results": {"notes": ["In the calculated order, spins are opposed in all of the Np–Np pairs at 5.45 Å and in all at 5.74 Å. The real crystal's pattern can be another.", "It isn't an altermagnet, since a translation takes one spin's atoms to the other's, which makes the two spins' bands the same at every k-point. None of the orders that were searched is one.", "The remaining notes are on the crystal's structure and ground state.", "The magnetic order is undecided, since the lowest states are too close to rank with confidence.", "The gap depends on the order: in r²SCAN+U and on the same k-points, another state, with a net moment of 1.0 μB per formula unit, has a gap that is 0.14 eV narrower."]}}